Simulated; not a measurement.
{"formula": "Rb2CeNi3S6", "space_group": "Fmmm", "property": "relaxed structure and formation energy", "method": {"name": "r²SCAN", "program": "dft", "known_error": "On compounds other than oxides and halides in our tests, it missed measured formation enthalpies by 0.06 eV per atom and volumes by 1.6% on average. Its competing phases and elements may have used any of our builds. Put on one zero, their energies agreed within 0.13 meV per atom in nine of ten, but about one magnetic run in fifty ended in another state."}, "notes": ["A learned potential took the relaxation's first steps, and DFT finished it. No distortion of lower symmetry was looked for, except any that an order of spins or orbitals brings, so the crystal may be unstable against one.", "The hull is built from a list of measured and predicted phases of these elements, in the same method. Most of those were relaxed by a learned potential and then loosely by DFT, which in a few left the potential's cell as it was.", "In our tests the cohesive energies of 22 transition metals missed by 0.4 eV per atom on average, and a compound carries its elements' errors in proportion.", "A label such as Rb1 counts that element's sites, in the structure's order.", "Our list of phases has no other structure of this formula, so none was compared.", "r²SCAN leaves the 4f electron of trivalent Ce at the Fermi level, which can make an insulator a metal. A partly filled 4f shell has several states in r²SCAN, and a calculation can end in one that is up to 0.1 eV per atom above the lowest."], "caution": "Some of these results are doubtful; see the notes after them.", "structure": {"cell": {"a": 9.541, "b": 14.47, "c": 16.572}, "sites": [["Rb", "8f", 0.25, 0.25, 0.25], ["Rb", "8h", 0, 0.2094, 0], ["Ce", "8i", 0, 0, 0.3332], ["Ni", "8g", 0.308, 0, 0], ["Ni", "16n", 0.154, 0, 0.1517], ["S", "16m", 0, 0.1037, 0.1925], ["S", "32p", 0.2073, 0.1042, 0.4039]], "relaxed_in": "r²SCAN", "before_relaxation": {"source": "a guess, made by putting other elements into another crystal's structure, and relaxing or resizing it with learned potentials", "space_group": "Fmmm", "cell": {"a": 9.591, "b": 14.601, "c": 16.611}, "sites": [["Rb", "8f", 0.25, 0.25, 0.25], ["Rb", "8h", 0, 0.2096, 0], ["Ce", "8i", 0, 0, 0.3337], ["Ni", "8g", 0.3064, 0, 0], ["Ni", "16n", 0.1537, 0, 0.1524], ["S", "16m", 0, 0.1026, 0.1934], ["S", "32p", 0.208, 0.1028, 0.4036]]}}, "values": {"formation_energy_eV_per_atom": -1.179, "energy_above_hull_meV_per_atom": 4, "cohesive_energy_eV_per_atom": 4.28, "band_gap_eV": 0.66, "gap_is_direct": false, "least_direct_gap_eV": 0.73, "density_g_per_cm3": 3.95, "volume_Å3_per_atom": 23.83, "magnetic_order": "none", "dimensions_of_bonding": 3, "is_polar": false, "nearest_neighbours_Å": {"Ni–S": 2.2, "Ce–S": 2.75, "Rb–S": 3.33}, "neighbours": {"Rb1": "8 S at 3.33 Å", "Rb2": "10 S (2 at 3.54, 4 at 3.56 and 4 at 3.70 Å)", "Ce": "6 S (4 at 2.75 and 2 at 2.77 Å) and 6 Ni (2 at 3.31, 2 at 3.32 and 2 at 3.35 Å) [distorted CeS₆ trigonal prism]", "Ni1 and Ni2": "4 S at 2.20 to 2.21 Å, 2 Ni at 2.91 to 2.94 Å and 2 Ce at 3.31 to 3.35 Å [NiS₄ square, angles 86 to 94°]", "S1 and S2": "2 Ni at 2.20 to 2.21 Å (83 to 84° apart), 1 Ce at 2.75 to 2.77 Å and 3 Rb at 3.33 to 3.70 Å"}, "lowest_mixture_of_other_formulas": [{"formula": "Rb2Ni3S4", "space_group": "Fmmm", "share_of_atoms": 0.5, "formation_energy_eV_per_atom": -0.878, "structure_is_from": "the Materials Project"}, {"formula": "Rb2Ce3S6", "space_group": "C2/m", "share_of_atoms": 0.306, "formation_energy_eV_per_atom": -2.125, "structure_is_from": "Alexandria"}, {"formula": "Ni3S4", "space_group": "Fd-3m", "share_of_atoms": 0.194, "formation_energy_eV_per_atom": -0.484, "structure_is_from": "the Materials Project"}], "energy_above_that_mixture_meV_per_atom": 4}, "notes_on_the_results": {"notes": ["With a gap as narrow as this crystal's, r²SCAN can put the wrong valley lowest, as it does in Ge.", "Through its 6 S, Ce shares edges with 6 Ni. Through its 4 S, each Ni shares edges with 2 Ce and 2 Ni. That count leaves out Rb.", "The formation energy is relative to bcc Rb, fcc Ce, ferromagnetic fcc Ni and orthorhombic S₈.", "The relaxed crystal is itself among the listed phases, one built by analogy with a form of Rb₂Pd₃US₆.", "No lower state came from starting with parallel spins.", "The band gap is indirect, from a point near k = (0.67, 0, 0) to Γ. The least direct gap lies at a point near k = (0.34, 0, 1). Here k is in the reciprocal axes of the conventional cell.", "At its size, the gap in r²SCAN is typically 20 to 40% too narrow, by our tests, and can be under half the real one.", "Its Ce comes out tetravalent, with no moment, which is doubtful in a compound without N, O, F or Cl: in our tests Ce was trivalent in all 30 such compounds that had a gap and a measured structure, though most of their formulas ask for that. So the real crystal, if it exists, may have moments on Ce, and then a narrower gap or none, whatever the method's usual error."]}, "run_times": {"relaxation_and_ground_state": ["The learned potential PET-OMat, first guess at the structure, which DFT may not use (24 atoms): 11 s on 4 vCPUs (AMD EPYC).", "r²SCAN single point, 3 runs (24 atoms, 3×3×3 k-mesh): from 14 s (light settings) to 47 s (spin-polarised, light settings) on 4 vCPUs (Intel Xeon), summing to 1.7 min.", "r²SCAN single point, 2 runs (24 atoms): 12 s (128 k-points) and 22 s (72 k-points) on 16 vCPUs.", "r²SCAN relaxation (24 atoms, 32 k-points, 4 steps): 15 s on 16 vCPUs (Intel Xeon).", "r²SCAN single point with band energies, 2 runs (24 atoms, 45 k-points): 25 s (bands at 42 k-points) and 26 s (bands at 53 k-points) on 16 vCPUs (Intel Xeon).", "Together these used 34 vCPU-minutes."]}}